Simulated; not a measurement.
{"material": "amorphous B₀.₉Si₀.₁O₁.₅₅ on GaN", "family": "amorphous insulators on GaN and silicon carbide", "design": {"channel": "GaN", "host": "B", "guest": "Si", "share": 0.1, "nitrogen": 0}, "what": "one periodic stack of amorphous B₀.₉Si₀.₁O₁.₅₅ and GaN(0001), with two interfaces", "formula": "Ga120B48H18N120O91Si5", "method": "Quenched from the melt with the learned potential PET-MAD, and partly relaxed in r²SCAN with the channel's inner planes held. The barriers use this stack's line-up, HSE06 edges for the channel, and dielectric-dependent PBE0 edges for the vibrating glass. The channel is two mirrored halves, whose backs are capped with hydrogen and face each other across a gap.", "check_against_measurements": {"summary": "Barriers for holes were compared with 18 photoemission values from three groups, mostly of simple oxides on GaN. A change of insulator within one group's values was 0.63 eV off, against 1.03 eV for predicting no change, but among the metal oxides alone it was hardly better than predicting no change. Barriers for electrons failed the same check (1.6 eV off, no better than no change), and oxynitrides, the interface's own dipole and the other properties are unchecked.", "properties": {"barrier for holes": {"bar": "missed, with an error in a change of 0.63 eV, where 0.5 was allowed and predicting no change gives 1.03", "least_change_taken_as_resolved": "0.65 eV"}}, "failed": {"barrier for electrons": "an error in a change of 1.63 eV, against a bar of 0.50 and 1.60 for predicting no change"}}, "known_limit": "Against 12 measured cases on GaN and SiC, ten of this method's conduction edges were within about 0.8 eV, as often high as low. MgO's was about 3 eV too low, and that of an oxide of Al and Ti 1.5 eV too high. So a change in the barrier for electrons between insulators was no better than predicting none.", "caveats": ["By our own rule, a cell is partly crystallised if its cations' strongest Bragg peak is over half a perfect crystal's. Glassy ones have 0.15 to 0.4 of it, and some lie between.", "The hybrid's gaps of these glasses can miss those of real films by about 2 eV either way. Silica's is 9.9 eV against a measured 8.9 (Afanas'ev and Stesmans, 2000), and MgO's barriers on GaN are 2.3 eV for holes and 0.1 for electrons, against a measured 1.2 and 2.8 (Supardan and colleagues, 2019)."], "quench_ps": 13.8, "partly_crystallised": false, "strongest_bragg_peak_of_the_cations": 0.175, "barriers_ev": {"electrons": 4.385, "holes": 3.113}, "r2scan_gap_at_one_k_point_ev": 2.369, "largest_force_left_ev_angstrom": 0.113, "structure_from_learned_potential": {"lattice_angstrom": [[9.567, 5.524, 0.0], [-9.567, 5.524, 0.0], [0.0, 0.0, 47.754]], "sites_fractional": [["Ga", 0.0042, 0.4976, 0.5886], ["Ga", 0.1662, 0.8325, 0.5892], ["Ga", 0.0018, 0.004, 0.5874], ["Ga", 0.161, 0.3322, 0.584], ["Ga", 0.3333, 0.6668, 0.5877], ["Ga", 0.338, 0.1695, 0.5873], ["Ga", 0.502, 0.5013, 0.5893], ["Ga", 0.66, 0.8326, 0.5854], ["Ga", 0.4948, 0.998, 0.5874], ["Ga", 0.6697, 0.3303, 0.5855], ["Ga", 0.8315, 0.6622, 0.5876], ["Ga", 0.824, 0.161, 0.5861], ["N", 0.167, 0.6661, 0.5746], ["N", 0.3274, 0.9997, 0.5739], ["N", 0.1705, 0.1691, 0.5736], ["N", 0.3327, 0.498, 0.5747], ["N", 0.4961, 0.8329, 0.5729], ["N", 0.5042, 0.337, 0.5742], ["N", 0.6684, 0.6673, 0.5746], ["N", 0.8326, 0.9956, 0.5736], ["N", 0.6589, 0.1598, 0.5723], ["N", 0.8401, 0.5026, 0.5746], ["N", 0.9964, 0.833, 0.5755], ["N", 0.992, 0.3279, 0.573], ["Ga", 0.1669, 0.6669, 0.5338], ["Ga", 0.3323, 0.9997, 0.5334], ["Ga", 0.1677, 0.1666, 0.5328], ["Ga", 0.3343, 0.5006, 0.5334], ["Ga", 0.4991, 0.8336, 0.5327], ["Ga", 0.5004, 0.3341, 0.5334], ["Ga", 0.6671, 0.6664, 0.5333], ["Ga", 0.8337, 0.9993, 0.5329], ["Ga", 0.6651, 0.165, 0.5324], ["Ga", 0.835, 0.5009, 0.5333], ["Ga", 0.9997, 0.8333, 0.5339], ["Ga", 0.9982, 0.3328, 0.5325], ["N", 0.0, 0.5, 0.5198], ["N", 0.1667, 0.8333, 0.5198], ["N", 0.0, 0.0, 0.5198], ["N", 0.1667, 0.3333, 0.5198], ["N", 0.3333, 0.6667, 0.5198], ["N", 0.3333, 0.1667, 0.5198], ["N", 0.5, 0.5, 0.5198], ["N", 0.6667, 0.8333, 0.5198], ["N", 0.5, 0.0, 0.5198], ["N", 0.6667, 0.3333, 0.5198], ["N", 0.8333, 0.6667, 0.5198], ["N", 0.8333, 0.1667, 0.5198], ["Ga", 0.0, 0.5, 0.4788], ["Ga", 0.1667, 0.8333, 0.4788], ["Ga", 0.0, 0.0, 0.4788], ["Ga", 0.1667, 0.3333, 0.4788], ["Ga", 0.3333, 0.6667, 0.4788], ["Ga", 0.3333, 0.1667, 0.4788], ["Ga", 0.5, 0.5, 0.4788], ["Ga", 0.6667, 0.8333, 0.4788], ["Ga", 0.5, 0.0, 0.4788], ["Ga", 0.6667, 0.3333, 0.4788], ["Ga", 0.8333, 0.6667, 0.4788], ["Ga", 0.8333, 0.1667, 0.4788], ["N", 0.1667, 0.6667, 0.4654], ["N", 0.3333, 1.0, 0.4654], ["N", 0.1667, 0.1667, 0.4654], ["N", 0.3333, 0.5, 0.4654], ["N", 0.5, 0.8333, 0.4654], ["N", 0.5, 0.3333, 0.4654], ["N", 0.6667, 0.6667, 0.4654], ["N", 0.8333, 1.0, 0.4654], ["N", 0.6667, 0.1667, 0.4654], ["N", 0.8333, 0.5, 0.4654], ["N", 0.0, 0.8333, 0.4654], ["N", 1.0, 0.3333, 0.4654], ["Ga", 0.1667, 0.6667, 0.4244], ["Ga", 0.3333, 1.0, 0.4244], ["Ga", 0.1667, 0.1667, 0.4244], ["Ga", 0.3333, 0.5, 0.4244], ["Ga", 0.5, 0.8333, 0.4244], ["Ga", 0.5, 0.3333, 0.4244], ["Ga", 0.6667, 0.6667, 0.4244], ["Ga", 0.8333, 1.0, 0.4244], ["Ga", 0.6667, 0.1667, 0.4244], ["Ga", 0.8333, 0.5, 0.4244], ["Ga", 0.0, 0.8333, 0.4244], ["Ga", 1.0, 0.3333, 0.4244], ["N", 0.0, 0.5, 0.411], ["N", 0.1667, 0.8333, 0.411], ["N", 0.0, 0.0, 0.411], ["N", 0.1667, 0.3333, 0.411], ["N", 0.3333, 0.6667, 0.411], ["N", 0.3333, 0.1667, 0.411], ["N", 0.5, 0.5, 0.411], ["N", 0.6667, 0.8333, 0.411], ["N", 0.5, 0.0, 0.411], ["N", 0.6667, 0.3333, 0.411], ["N", 0.8333, 0.6667, 0.411], ["N", 0.8333, 0.1667, 0.411], ["Ga", 0.0, 0.5, 0.37], ["Ga", 0.1667, 0.8333, 0.37], ["Ga", 0.0, 0.0, 0.37], ["Ga", 0.1667, 0.3333, 0.37], ["Ga", 0.3333, 0.6667, 0.37], ["Ga", 0.3333, 0.1667, 0.37], ["Ga", 0.5, 0.5, 0.37], ["Ga", 0.6667, 0.8333, 0.37], ["Ga", 0.5, 0.0, 0.37], ["Ga", 0.6667, 0.3333, 0.37], ["Ga", 0.8333, 0.6667, 0.37], ["Ga", 0.8333, 0.1667, 0.37], ["N", 0.1667, 0.6667, 0.3566], ["N", 0.3333, 1.0, 0.3566], ["N", 0.1667, 0.1667, 0.3566], ["N", 0.3333, 0.5, 0.3566], ["N", 0.5, 0.8333, 0.3566], ["N", 0.5, 0.3333, 0.3566], ["N", 0.6667, 0.6667, 0.3566], ["N", 0.8333, 1.0, 0.3566], ["N", 0.6667, 0.1667, 0.3566], ["N", 0.8333, 0.5, 0.3566], ["N", 0.0, 0.8333, 0.3566], ["N", 1.0, 0.3333, 0.3566], ["H", 0.3333, 1.0, 0.3352], ["H", 0.1667, 0.1667, 0.3352], ["H", 0.3333, 0.5, 0.3352], ["H", 0.5, 0.8333, 0.3352], ["H", 0.6667, 0.6667, 0.3352], ["H", 0.6667, 0.1667, 0.3352], ["H", 0.8333, 0.5, 0.3352], ["H", 0.0, 0.8333, 0.3352], ["H", 1.0, 0.3333, 0.3352], ["Ga", 0.9987, 0.4957, 0.9982], ["Ga", 0.1703, 0.8365, 0.003], ["Ga", 0.9949, 0.0018, 0.0017], ["Ga", 0.1645, 0.3311, 0.9986], ["Ga", 0.3414, 0.6685, 1.0], ["Ga", 0.324, 0.1597, 0.9997], ["Ga", 0.502, 0.5008, 0.0007], ["Ga", 0.6689, 0.8333, 0.0031], ["Ga", 0.4982, 0.0001, 0.0011], ["Ga", 0.666, 0.3313, 0.001], ["Ga", 0.8386, 0.6724, 0.9986], ["Ga", 0.8333, 0.1679, 0.9996], ["N", 0.1703, 0.6654, 0.0112], ["N", 0.3351, 0.0023, 0.0152], ["N", 0.1638, 0.1671, 0.014], ["N", 0.3348, 0.5008, 0.0121], ["N", 0.4992, 0.8332, 0.0142], ["N", 0.4942, 0.3285, 0.0128], ["N", 0.6693, 0.6637, 0.0142], ["N", 0.8289, 0.0028, 0.0152], ["N", 0.6639, 0.1656, 0.0135], ["N", 0.834, 0.5015, 0.0122], ["N", 0.0036, 0.8361, 0.0142], ["N", 0.0017, 0.3336, 0.0137], ["Ga", 0.1668, 0.6655, 0.0539], ["Ga", 0.3342, 0.0013, 0.0552], ["Ga", 0.1665, 0.167, 0.0543], ["Ga", 0.3332, 0.4995, 0.054], ["Ga", 0.4996, 0.8333, 0.0548], ["Ga", 0.4987, 0.332, 0.0541], ["Ga", 0.6676, 0.6658, 0.0547], ["Ga", 0.8331, 0.0013, 0.0551], ["Ga", 0.6668, 0.1665, 0.0544], ["Ga", 0.8339, 0.5008, 0.0536], ["Ga", 0.9999, 0.8337, 0.0547], ["Ga", 0.0004, 0.3331, 0.054], ["N", 0.0, 0.5, 0.0678], ["N", 0.1667, 0.8333, 0.0678], ["N", 0.0, 0.0, 0.0678], ["N", 0.1667, 0.3333, 0.0678], ["N", 0.3333, 0.6667, 0.0678], ["N", 0.3333, 0.1667, 0.0678], ["N", 0.5, 0.5, 0.0678], ["N", 0.6667, 0.8333, 0.0678], ["N", 0.5, 0.0, 0.0678], ["N", 0.6667, 0.3333, 0.0678], ["N", 0.8333, 0.6667, 0.0678], ["N", 0.8333, 0.1667, 0.0678], ["Ga", 0.0, 0.5, 0.1088], ["Ga", 0.1667, 0.8333, 0.1088], ["Ga", 0.0, 0.0, 0.1088], ["Ga", 0.1667, 0.3333, 0.1088], ["Ga", 0.3333, 0.6667, 0.1088], ["Ga", 0.3333, 0.1667, 0.1088], ["Ga", 0.5, 0.5, 0.1088], ["Ga", 0.6667, 0.8333, 0.1088], ["Ga", 0.5, 0.0, 0.1088], ["Ga", 0.6667, 0.3333, 0.1088], ["Ga", 0.8333, 0.6667, 0.1088], ["Ga", 0.8333, 0.1667, 0.1088], ["N", 0.1667, 0.6667, 0.1222], ["N", 0.3333, 1.0, 0.1222], ["N", 0.1667, 0.1667, 0.1222], ["N", 0.3333, 0.5, 0.1222], ["N", 0.5, 0.8333, 0.1222], ["N", 0.5, 0.3333, 0.1222], ["N", 0.6667, 0.6667, 0.1222], ["N", 0.8333, 1.0, 0.1222], ["N", 0.6667, 0.1667, 0.1222], ["N", 0.8333, 0.5, 0.1222], ["N", 0.0, 0.8333, 0.1222], ["N", 1.0, 0.3333, 0.1222], ["Ga", 0.1667, 0.6667, 0.1632], ["Ga", 0.3333, 1.0, 0.1632], ["Ga", 0.1667, 0.1667, 0.1632], ["Ga", 0.3333, 0.5, 0.1632], ["Ga", 0.5, 0.8333, 0.1632], ["Ga", 0.5, 0.3333, 0.1632], ["Ga", 0.6667, 0.6667, 0.1632], ["Ga", 0.8333, 1.0, 0.1632], ["Ga", 0.6667, 0.1667, 0.1632], ["Ga", 0.8333, 0.5, 0.1632], ["Ga", 0.0, 0.8333, 0.1632], ["Ga", 1.0, 0.3333, 0.1632], ["N", 0.0, 0.5, 0.1766], ["N", 0.1667, 0.8333, 0.1766], ["N", 0.0, 0.0, 0.1766], ["N", 0.1667, 0.3333, 0.1766], ["N", 0.3333, 0.6667, 0.1766], ["N", 0.3333, 0.1667, 0.1766], ["N", 0.5, 0.5, 0.1766], ["N", 0.6667, 0.8333, 0.1766], ["N", 0.5, 0.0, 0.1766], ["N", 0.6667, 0.3333, 0.1766], ["N", 0.8333, 0.6667, 0.1766], ["N", 0.8333, 0.1667, 0.1766], ["Ga", 0.0, 0.5, 0.2175], ["Ga", 0.1667, 0.8333, 0.2175], ["Ga", 0.0, 0.0, 0.2175], ["Ga", 0.1667, 0.3333, 0.2175], ["Ga", 0.3333, 0.6667, 0.2175], ["Ga", 0.3333, 0.1667, 0.2175], ["Ga", 0.5, 0.5, 0.2175], ["Ga", 0.6667, 0.8333, 0.2175], ["Ga", 0.5, 0.0, 0.2175], ["Ga", 0.6667, 0.3333, 0.2175], ["Ga", 0.8333, 0.6667, 0.2175], ["Ga", 0.8333, 0.1667, 0.2175], ["N", 0.1667, 0.6667, 0.2309], ["N", 0.3333, 1.0, 0.2309], ["N", 0.1667, 0.1667, 0.2309], ["N", 0.3333, 0.5, 0.2309], ["N", 0.5, 0.8333, 0.2309], ["N", 0.5, 0.3333, 0.2309], ["N", 0.6667, 0.6667, 0.2309], ["N", 0.8333, 1.0, 0.2309], ["N", 0.6667, 0.1667, 0.2309], ["N", 0.8333, 0.5, 0.2309], ["N", 0.0, 0.8333, 0.2309], ["N", 1.0, 0.3333, 0.2309], ["H", 0.3333, 1.0, 0.2523], ["H", 0.1667, 0.1667, 0.2523], ["H", 0.3333, 0.5, 0.2523], ["H", 0.5, 0.8333, 0.2523], ["H", 0.6667, 0.6667, 0.2523], ["H", 0.6667, 0.1667, 0.2523], ["H", 0.8333, 0.5, 0.2523], ["H", 0.0, 0.8333, 0.2523], ["H", 1.0, 0.3333, 0.2523], ["O", 0.3069, 0.6041, 0.9081], ["O", 0.2031, 0.2814, 0.7266], ["O", 0.0988, 0.7845, 0.6245], ["O", 0.1241, 0.7587, 0.8707], ["O", 0.1117, 0.3021, 0.6241], ["B", 0.1896, 0.9835, 0.9519], ["O", 0.8163, 0.3609, 0.8647], ["O", 0.1917, 0.3335, 0.9615], ["O", 0.904, 0.7466, 0.8617], ["O", 0.8481, 0.1903, 0.6652], ["O", 0.5028, 0.9798, 0.6703], ["B", 0.1354, 0.8199, 0.6514], ["B", 0.0159, 0.7452, 0.6991], ["O", 0.6394, 0.3412, 0.9613], ["O", 0.6744, 0.5978, 0.8772], ["B", 0.504, 0.8192, 0.8055], ["O", 0.3939, 0.451, 0.6991], ["B", 0.0464, 0.4008, 0.8152], ["O", 0.0565, 0.7835, 0.8249], ["B", 0.0771, 0.18, 0.7164], ["O", 0.2691, 0.1105, 0.9625], ["O", 0.7652, 0.3751, 0.7755], ["O", 0.0392, 0.4751, 0.6256], ["O", 0.9613, 0.4732, 0.7461], ["O", 0.0935, 0.705, 0.7605], ["B", 0.553, 0.7589, 0.9471], ["Si", 0.1493, 0.1859, 0.8852], ["B", 0.0336, 0.6119, 0.7391], ["B", 0.6864, 0.9493, 0.7727], ["Si", 0.9149, 0.3306, 0.943], ["O", 0.2231, 0.2243, 0.6557], ["O", 0.7992, 0.8826, 0.71], ["B", 0.6097, 0.203, 0.7262], ["B", 0.5757, 0.4614, 0.8831], ["O", 0.2143, 0.8736, 0.9638], ["O", 0.813, 0.3359, 0.9191], ["O", 0.5418, 0.3415, 0.7888], ["O", 0.349, 0.1396, 0.7571], ["O", 0.3032, 0.9107, 0.7469], ["O", 0.3802, 0.1937, 0.6256], ["B", 0.9331, 0.9136, 0.7144], ["B", 0.7196, 0.8349, 0.6423], ["O", 0.2699, 0.9074, 0.6609], ["O", 0.9823, 0.211, 0.7052], ["O", 0.4052, 0.6826, 0.9542], ["O", 0.7374, 0.9306, 0.8844], ["O", 0.6004, 0.913, 0.7061], ["O", 0.6916, 0.3539, 0.6677], ["Si", 0.7771, 0.4063, 0.894], ["O", 0.5217, 0.5295, 0.6267], ["B", 0.1482, 0.908, 0.8131], ["O", 0.3065, 0.798, 0.9294], ["B", 0.122, 0.1855, 0.6352], ["B", 0.716, 0.3976, 0.6396], ["Si", 0.9223, 0.8604, 0.9452], ["O", 0.9594, 0.8056, 0.7155], ["O", 0.713, 0.3069, 0.6211], ["B", 0.2683, 0.8328, 0.8681], ["O", 0.5987, 0.8752, 0.8271], ["O", 0.1793, 0.9171, 0.7857], ["B", 0.3355, 0.6498, 0.8804], ["O", 0.4541, 0.3096, 0.6702], ["B", 0.1886, 0.8423, 0.764], ["B", 0.7988, 0.0807, 0.647], ["B", 0.2294, 0.368, 0.7977], ["O", 0.3209, 0.5102, 0.7991], ["O", 0.8713, 0.7134, 0.9615], ["B", 0.3372, 0.4388, 0.8691], ["B", 0.5808, 0.4133, 0.9575], ["B", 0.7179, 0.855, 0.908], ["O", 0.7672, 0.0906, 0.6206], ["O", 0.6974, 0.3513, 0.823], ["O", 0.651, 0.8, 0.9661], ["O", 0.5483, 0.8522, 0.7782], ["O", 0.7874, 0.9563, 0.6564], ["B", 0.259, 0.039, 0.8559], ["B", 0.57, 0.2899, 0.6806], ["B", 0.4868, 0.4554, 0.6807], ["B", 0.7116, 0.9248, 0.7204], ["O", 0.6131, 0.3695, 0.8942], ["O", 0.8224, 0.8373, 0.9187], ["B", 0.4696, 0.737, 0.639], ["O", 0.3334, 0.9718, 0.8621], ["O", 0.6074, 0.5584, 0.6722], ["B", 0.3482, 0.2366, 0.6487], ["B", 0.7373, 0.9703, 0.8215], ["O", 0.4635, 0.9598, 0.9633], ["B", 0.2758, 0.597, 0.8098], ["O", 0.4323, 0.3989, 0.7446], ["O", 0.9843, 0.0827, 0.8806], ["O", 0.2368, 0.11, 0.8763], ["O", 0.7491, 0.293, 0.7285], ["B", 0.1351, 0.2897, 0.9358], ["Si", 0.4017, 0.2914, 0.7707], ["B", 0.8239, 0.3796, 0.7502], ["B", 0.8159, 0.6444, 0.8795], ["O", 0.7549, 0.7367, 0.6405], ["B", 0.0739, 0.3941, 0.6395], ["O", 0.1888, 0.232, 0.9176], ["O", 0.7356, 0.5256, 0.6315], ["O", 0.2078, 0.0277, 0.8293], ["O", 0.8637, 0.5763, 0.8961], ["B", 0.855, 0.0123, 0.8689], ["O", 0.5838, 0.7889, 0.9194], ["O", 0.0422, 0.6489, 0.7115], ["O", 0.9094, 0.344, 0.8215], ["O", 0.4859, 0.7568, 0.6676], ["O", 0.4271, 0.9499, 0.6228], ["O", 0.995, 0.4763, 0.9606], ["O", 0.3628, 0.5709, 0.8625], ["O", 0.0322, 0.769, 0.6712], ["B", 0.3379, 0.8833, 0.9523], ["B", 0.3939, 0.0504, 0.7495], ["B", 0.6503, 0.5853, 0.6422], ["O", 0.3461, 0.771, 0.8718], ["O", 0.0471, 0.0583, 0.625], ["O", 0.5347, 0.2187, 0.7047], ["O", 0.0454, 0.0447, 0.7193], ["O", 0.1394, 0.5417, 0.8186], ["O", 0.0918, 0.3152, 0.8043], ["O", 0.0755, 0.3789, 0.668], ["B", 0.0298, 0.7631, 0.8531], ["O", 0.5352, 0.102, 0.7453], ["B", 0.3991, 0.9465, 0.65], ["O", 0.204, 0.3297, 0.8667], ["B", 0.3346, 0.6925, 0.9296], ["O", 0.821, 0.1982, 0.963], ["B", 0.3403, 0.3743, 0.7233], ["B", 0.5316, 0.8831, 0.6813], ["O", 0.7395, 0.9814, 0.7467], ["O", 0.7773, 0.0128, 0.7945], ["B", 0.8106, 0.3557, 0.8362], ["O", 0.6028, 0.8108, 0.6248], ["O", 0.3494, 0.6628, 0.6258], ["O", 0.9414, 0.9849, 0.9657], ["O", 0.0272, 0.3053, 0.9258], ["B", 0.9687, 0.2612, 0.6802], ["O", 0.8401, 0.0266, 0.841], ["O", 0.3645, 0.737, 0.8111], ["O", 0.4381, 0.4115, 0.8779], ["O", 0.5222, 0.4859, 0.9604], ["O", 0.2768, 0.2811, 0.7899], ["B", 0.6682, 0.3543, 0.7951], ["O", 0.0846, 0.9286, 0.9331]]}, "structure_after_r2scan": {"lattice_angstrom": [[9.567, 5.524, 0.0], [-9.567, 5.524, 0.0], [0.0, 0.0, 47.754]], "sites_fractional": [["Ga", 0.0052, 0.4978, 0.5876], ["Ga", 0.1669, 0.8342, 0.5894], ["Ga", 0.0058, 0.0067, 0.5893], ["Ga", 0.1642, 0.3342, 0.584], ["Ga", 0.3337, 0.6684, 0.5874], ["Ga", 0.3407, 0.1726, 0.5876], ["Ga", 0.5053, 0.5047, 0.5884], ["Ga", 0.6594, 0.8304, 0.5842], ["Ga", 0.4967, 0.9999, 0.5877], ["Ga", 0.67, 0.3322, 0.5849], ["Ga", 0.831, 0.6604, 0.5894], ["Ga", 0.8301, 0.1656, 0.5877], ["N", 0.1678, 0.6688, 0.5745], ["N", 0.3307, 0.0018, 0.5746], ["N", 0.1721, 0.1698, 0.5737], ["N", 0.3352, 0.5008, 0.5745], ["N", 0.4963, 0.8349, 0.5725], ["N", 0.5051, 0.339, 0.5736], ["N", 0.6714, 0.669, 0.5737], ["N", 0.834, 0.9986, 0.5755], ["N", 0.6643, 0.1618, 0.5733], ["N", 0.841, 0.503, 0.574], ["N", 0.9966, 0.8335, 0.5766], ["N", 0.996, 0.3291, 0.5726], ["Ga", 0.1669, 0.6673, 0.5337], ["Ga", 0.3327, 0.9999, 0.5337], ["Ga", 0.1678, 0.1666, 0.533], ["Ga", 0.3345, 0.5008, 0.5333], ["Ga", 0.4987, 0.8339, 0.5325], ["Ga", 0.5003, 0.3343, 0.5331], ["Ga", 0.6678, 0.6664, 0.533], ["Ga", 0.8344, 0.0005, 0.5338], ["Ga", 0.6661, 0.1652, 0.533], ["Ga", 0.8353, 0.5014, 0.5333], ["Ga", 0.9991, 0.8331, 0.5346], ["Ga", 0.9987, 0.3329, 0.5325], ["N", 0.0, 0.5, 0.5198], ["N", 0.1667, 0.8333, 0.5198], ["N", 0.0, 0.0, 0.5198], ["N", 0.1667, 0.3333, 0.5198], ["N", 0.3333, 0.6667, 0.5198], ["N", 0.3333, 0.1667, 0.5198], ["N", 0.5, 0.5, 0.5198], ["N", 0.6667, 0.8333, 0.5198], ["N", 0.5, 0.0, 0.5198], ["N", 0.6667, 0.3333, 0.5198], ["N", 0.8333, 0.6667, 0.5198], ["N", 0.8333, 0.1667, 0.5198], ["Ga", 0.0, 0.5, 0.4788], ["Ga", 0.1667, 0.8333, 0.4788], ["Ga", 0.0, 0.0, 0.4788], ["Ga", 0.1667, 0.3333, 0.4788], ["Ga", 0.3333, 0.6667, 0.4788], ["Ga", 0.3333, 0.1667, 0.4788], ["Ga", 0.5, 0.5, 0.4788], ["Ga", 0.6667, 0.8333, 0.4788], ["Ga", 0.5, 0.0, 0.4788], ["Ga", 0.6667, 0.3333, 0.4788], ["Ga", 0.8333, 0.6667, 0.4788], ["Ga", 0.8333, 0.1667, 0.4788], ["N", 0.1667, 0.6667, 0.4654], ["N", 0.3333, 1.0, 0.4654], ["N", 0.1667, 0.1667, 0.4654], ["N", 0.3333, 0.5, 0.4654], ["N", 0.5, 0.8333, 0.4654], ["N", 0.5, 0.3333, 0.4654], ["N", 0.6667, 0.6667, 0.4654], ["N", 0.8333, 1.0, 0.4654], ["N", 0.6667, 0.1667, 0.4654], ["N", 0.8333, 0.5, 0.4654], ["N", 0.0, 0.8333, 0.4654], ["N", 1.0, 0.3333, 0.4654], ["Ga", 0.1667, 0.6667, 0.4244], ["Ga", 0.3333, 1.0, 0.4244], ["Ga", 0.1667, 0.1667, 0.4244], ["Ga", 0.3333, 0.5, 0.4244], ["Ga", 0.5, 0.8333, 0.4244], ["Ga", 0.5, 0.3333, 0.4244], ["Ga", 0.6667, 0.6667, 0.4244], ["Ga", 0.8333, 1.0, 0.4244], ["Ga", 0.6667, 0.1667, 0.4244], ["Ga", 0.8333, 0.5, 0.4244], ["Ga", 0.0, 0.8333, 0.4244], ["Ga", 1.0, 0.3333, 0.4244], ["N", 0.0, 0.5, 0.411], ["N", 0.1667, 0.8333, 0.411], ["N", 0.0, 0.0, 0.411], ["N", 0.1667, 0.3333, 0.411], ["N", 0.3333, 0.6667, 0.411], ["N", 0.3333, 0.1667, 0.411], ["N", 0.5, 0.5, 0.411], ["N", 0.6667, 0.8333, 0.411], ["N", 0.5, 0.0, 0.411], ["N", 0.6667, 0.3333, 0.411], ["N", 0.8333, 0.6667, 0.411], ["N", 0.8333, 0.1667, 0.411], ["Ga", 0.0, 0.5, 0.37], ["Ga", 0.1667, 0.8333, 0.37], ["Ga", 0.0, 0.0, 0.37], ["Ga", 0.1667, 0.3333, 0.37], ["Ga", 0.3333, 0.6667, 0.37], ["Ga", 0.3333, 0.1667, 0.37], ["Ga", 0.5, 0.5, 0.37], ["Ga", 0.6667, 0.8333, 0.37], ["Ga", 0.5, 0.0, 0.37], ["Ga", 0.6667, 0.3333, 0.37], ["Ga", 0.8333, 0.6667, 0.37], ["Ga", 0.8333, 0.1667, 0.37], ["N", 0.1667, 0.6667, 0.3566], ["N", 0.3333, 1.0, 0.3566], ["N", 0.1667, 0.1667, 0.3566], ["N", 0.3333, 0.5, 0.3566], ["N", 0.5, 0.8333, 0.3566], ["N", 0.5, 0.3333, 0.3566], ["N", 0.6667, 0.6667, 0.3566], ["N", 0.8333, 1.0, 0.3566], ["N", 0.6667, 0.1667, 0.3566], ["N", 0.8333, 0.5, 0.3566], ["N", 0.0, 0.8333, 0.3566], ["N", 1.0, 0.3333, 0.3566], ["H", 0.3333, 1.0, 0.3352], ["H", 0.1667, 0.1667, 0.3352], ["H", 0.3333, 0.5, 0.3352], ["H", 0.5, 0.8333, 0.3352], ["H", 0.6667, 0.6667, 0.3352], ["H", 0.6667, 0.1667, 0.3352], ["H", 0.8333, 0.5, 0.3352], ["H", 0.0, 0.8333, 0.3352], ["H", 1.0, 0.3333, 0.3352], ["Ga", 0.9969, 0.4943, 0.9977], ["Ga", 0.1682, 0.8344, 0.003], ["Ga", 0.9931, 0.0006, 0.0012], ["Ga", 0.1639, 0.3304, 0.9989], ["Ga", 0.341, 0.6665, 0.9997], ["Ga", 0.3219, 0.1573, 0.9993], ["Ga", 0.5012, 0.4995, 0.0009], ["Ga", 0.6679, 0.8329, 0.0028], ["Ga", 0.4956, 0.9965, 0.0004], ["Ga", 0.6647, 0.3299, 0.0009], ["Ga", 0.8378, 0.6712, 0.9987], ["Ga", 0.8317, 0.1673, 0.9992], ["N", 0.169, 0.6635, 0.011], ["N", 0.3337, 0.0006, 0.015], ["N", 0.1624, 0.1655, 0.0138], ["N", 0.3345, 0.4994, 0.0125], ["N", 0.4983, 0.8318, 0.0143], ["N", 0.493, 0.3269, 0.0127], ["N", 0.6686, 0.6634, 0.0141], ["N", 0.8282, 0.0026, 0.0149], ["N", 0.6615, 0.1635, 0.0131], ["N", 0.8326, 0.5001, 0.0122], ["N", 0.0025, 0.8354, 0.0142], ["N", 0.0002, 0.3328, 0.0135], ["Ga", 0.1668, 0.6651, 0.0537], ["Ga", 0.3342, 0.0012, 0.055], ["Ga", 0.1662, 0.1667, 0.0542], ["Ga", 0.3331, 0.4996, 0.0541], ["Ga", 0.4995, 0.8333, 0.0548], ["Ga", 0.4985, 0.3317, 0.054], ["Ga", 0.6676, 0.6659, 0.0546], ["Ga", 0.833, 0.0013, 0.0549], ["Ga", 0.6662, 0.1659, 0.0541], ["Ga", 0.8338, 0.5007, 0.0536], ["Ga", 0.9997, 0.8337, 0.0547], ["Ga", 0.0001, 0.333, 0.0539], ["N", 0.0, 0.5, 0.0678], ["N", 0.1667, 0.8333, 0.0678], ["N", 0.0, 0.0, 0.0678], ["N", 0.1667, 0.3333, 0.0678], ["N", 0.3333, 0.6667, 0.0678], ["N", 0.3333, 0.1667, 0.0678], ["N", 0.5, 0.5, 0.0678], ["N", 0.6667, 0.8333, 0.0678], ["N", 0.5, 0.0, 0.0678], ["N", 0.6667, 0.3333, 0.0678], ["N", 0.8333, 0.6667, 0.0678], ["N", 0.8333, 0.1667, 0.0678], ["Ga", 0.0, 0.5, 0.1088], ["Ga", 0.1667, 0.8333, 0.1088], ["Ga", 0.0, 0.0, 0.1088], ["Ga", 0.1667, 0.3333, 0.1088], ["Ga", 0.3333, 0.6667, 0.1088], ["Ga", 0.3333, 0.1667, 0.1088], ["Ga", 0.5, 0.5, 0.1088], ["Ga", 0.6667, 0.8333, 0.1088], ["Ga", 0.5, 0.0, 0.1088], ["Ga", 0.6667, 0.3333, 0.1088], ["Ga", 0.8333, 0.6667, 0.1088], ["Ga", 0.8333, 0.1667, 0.1088], ["N", 0.1667, 0.6667, 0.1222], ["N", 0.3333, 1.0, 0.1222], ["N", 0.1667, 0.1667, 0.1222], ["N", 0.3333, 0.5, 0.1222], ["N", 0.5, 0.8333, 0.1222], ["N", 0.5, 0.3333, 0.1222], ["N", 0.6667, 0.6667, 0.1222], ["N", 0.8333, 1.0, 0.1222], ["N", 0.6667, 0.1667, 0.1222], ["N", 0.8333, 0.5, 0.1222], ["N", 0.0, 0.8333, 0.1222], ["N", 1.0, 0.3333, 0.1222], ["Ga", 0.1667, 0.6667, 0.1632], ["Ga", 0.3333, 1.0, 0.1632], ["Ga", 0.1667, 0.1667, 0.1632], ["Ga", 0.3333, 0.5, 0.1632], ["Ga", 0.5, 0.8333, 0.1632], ["Ga", 0.5, 0.3333, 0.1632], ["Ga", 0.6667, 0.6667, 0.1632], ["Ga", 0.8333, 1.0, 0.1632], ["Ga", 0.6667, 0.1667, 0.1632], ["Ga", 0.8333, 0.5, 0.1632], ["Ga", 0.0, 0.8333, 0.1632], ["Ga", 1.0, 0.3333, 0.1632], ["N", 0.0, 0.5, 0.1766], ["N", 0.1667, 0.8333, 0.1766], ["N", 0.0, 0.0, 0.1766], ["N", 0.1667, 0.3333, 0.1766], ["N", 0.3333, 0.6667, 0.1766], ["N", 0.3333, 0.1667, 0.1766], ["N", 0.5, 0.5, 0.1766], ["N", 0.6667, 0.8333, 0.1766], ["N", 0.5, 0.0, 0.1766], ["N", 0.6667, 0.3333, 0.1766], ["N", 0.8333, 0.6667, 0.1766], ["N", 0.8333, 0.1667, 0.1766], ["Ga", 0.0, 0.5, 0.2175], ["Ga", 0.1667, 0.8333, 0.2175], ["Ga", 0.0, 0.0, 0.2175], ["Ga", 0.1667, 0.3333, 0.2175], ["Ga", 0.3333, 0.6667, 0.2175], ["Ga", 0.3333, 0.1667, 0.2175], ["Ga", 0.5, 0.5, 0.2175], ["Ga", 0.6667, 0.8333, 0.2175], ["Ga", 0.5, 0.0, 0.2175], ["Ga", 0.6667, 0.3333, 0.2175], ["Ga", 0.8333, 0.6667, 0.2175], ["Ga", 0.8333, 0.1667, 0.2175], ["N", 0.1667, 0.6667, 0.2309], ["N", 0.3333, 1.0, 0.2309], ["N", 0.1667, 0.1667, 0.2309], ["N", 0.3333, 0.5, 0.2309], ["N", 0.5, 0.8333, 0.2309], ["N", 0.5, 0.3333, 0.2309], ["N", 0.6667, 0.6667, 0.2309], ["N", 0.8333, 1.0, 0.2309], ["N", 0.6667, 0.1667, 0.2309], ["N", 0.8333, 0.5, 0.2309], ["N", 0.0, 0.8333, 0.2309], ["N", 1.0, 0.3333, 0.2309], ["H", 0.3333, 1.0, 0.2523], ["H", 0.1667, 0.1667, 0.2523], ["H", 0.3333, 0.5, 0.2523], ["H", 0.5, 0.8333, 0.2523], ["H", 0.6667, 0.6667, 0.2523], ["H", 0.6667, 0.1667, 0.2523], ["H", 0.8333, 0.5, 0.2523], ["H", 0.0, 0.8333, 0.2523], ["H", 1.0, 0.3333, 0.2523], ["O", 0.2972, 0.5803, 0.9104], ["O", 0.2333, 0.3717, 0.7281], ["O", 0.1347, 0.8174, 0.6264], ["O", 0.1104, 0.7389, 0.8624], ["O", 0.1331, 0.32, 0.6241], ["B", 0.1848, 0.9794, 0.9515], ["O", 0.8106, 0.3152, 0.8623], ["O", 0.1886, 0.3377, 0.9618], ["O", 0.8901, 0.7175, 0.8507], ["O", 0.8333, 0.1859, 0.6755], ["O", 0.5326, 0.9942, 0.6736], ["B", 0.1745, 0.8669, 0.6526], ["B", 0.0648, 0.8171, 0.701], ["O", 0.6378, 0.3403, 0.9611], ["O", 0.6651, 0.5643, 0.8676], ["B", 0.5105, 0.8149, 0.8064], ["O", 0.4247, 0.4827, 0.6973], ["B", 0.0582, 0.3911, 0.8128], ["O", 0.0763, 0.8297, 0.8198], ["B", 0.1098, 0.2603, 0.7194], ["O", 0.2648, 0.106, 0.9623], ["O", 0.8003, 0.4078, 0.7747], ["O", 0.0407, 0.4798, 0.6245], ["O", 0.9935, 0.5273, 0.7454], ["O", 0.1394, 0.7516, 0.7622], ["B", 0.5487, 0.7498, 0.9473], ["Si", 0.14, 0.1714, 0.8871], ["B", 0.0718, 0.6668, 0.7399], ["B", 0.6964, 0.9304, 0.7737], ["Si", 0.909, 0.329, 0.9423], ["O", 0.241, 0.2426, 0.6566], ["O", 0.8625, 0.9593, 0.7064], ["B", 0.6515, 0.2445, 0.7233], ["B", 0.5694, 0.4322, 0.8767], ["O", 0.2067, 0.868, 0.9636], ["O", 0.8104, 0.3341, 0.9177], ["O", 0.5724, 0.3661, 0.7862], ["O", 0.3937, 0.1704, 0.7517], ["O", 0.3545, 0.9414, 0.7463], ["O", 0.3899, 0.2104, 0.6251], ["B", 0.995, 0.9964, 0.7145], ["B", 0.7272, 0.861, 0.6396], ["O", 0.3113, 0.9515, 0.6612], ["O", 0.0012, 0.2788, 0.7117], ["O", 0.4023, 0.671, 0.9555], ["O", 0.728, 0.9166, 0.8846], ["O", 0.6226, 0.8991, 0.7065], ["O", 0.7266, 0.4067, 0.6667], ["Si", 0.7736, 0.3814, 0.8891], ["O", 0.5399, 0.5487, 0.6253], ["B", 0.2012, 0.9457, 0.8139], ["O", 0.2899, 0.7727, 0.9311], ["B", 0.1388, 0.2019, 0.6362], ["B", 0.7362, 0.4328, 0.638], ["Si", 0.9179, 0.8538, 0.9448], ["O", 0.0309, 0.8956, 0.7178], ["O", 0.7006, 0.3243, 0.6217], ["B", 0.2508, 0.808, 0.8687], ["O", 0.6022, 0.8784, 0.8282], ["O", 0.2661, 0.9611, 0.789], ["B", 0.3201, 0.6223, 0.8823], ["O", 0.4825, 0.341, 0.668], ["B", 0.2486, 0.8827, 0.7656], ["B", 0.8146, 0.1154, 0.6504], ["B", 0.2485, 0.3699, 0.7952], ["O", 0.3366, 0.5115, 0.7988], ["O", 0.8687, 0.708, 0.9614], ["B", 0.3297, 0.4154, 0.8685], ["B", 0.5812, 0.4139, 0.9573], ["B", 0.7097, 0.8396, 0.9079], ["O", 0.8408, 0.1777, 0.6256], ["O", 0.7133, 0.3466, 0.8208], ["O", 0.6497, 0.8038, 0.9658], ["O", 0.557, 0.8381, 0.7791], ["O", 0.7886, 0.9802, 0.6536], ["B", 0.2691, 0.0323, 0.8615], ["B", 0.6029, 0.3287, 0.6786], ["B", 0.5145, 0.4863, 0.6785], ["B", 0.7441, 0.9361, 0.72], ["O", 0.6098, 0.3445, 0.8886], ["O", 0.8152, 0.8237, 0.9185], ["B", 0.4752, 0.752, 0.6384], ["O", 0.3232, 0.9498, 0.8703], ["O", 0.6346, 0.5915, 0.6698], ["B", 0.3656, 0.2567, 0.6486], ["B", 0.742, 0.9683, 0.8226], ["O", 0.453, 0.9456, 0.9631], ["B", 0.2849, 0.5932, 0.8092], ["O", 0.4627, 0.4285, 0.7428], ["O", 0.9743, 0.0696, 0.8838], ["O", 0.2215, 0.087, 0.8807], ["O", 0.7862, 0.3468, 0.7262], ["B", 0.1314, 0.29, 0.9362], ["Si", 0.4338, 0.3146, 0.7675], ["B", 0.8588, 0.4264, 0.7488], ["B", 0.807, 0.6127, 0.8685], ["O", 0.7705, 0.7684, 0.6367], ["B", 0.071, 0.3945, 0.6383], ["O", 0.1846, 0.2297, 0.9187], ["O", 0.767, 0.5651, 0.6284], ["O", 0.2626, 0.0513, 0.8333], ["O", 0.8603, 0.5507, 0.8853], ["B", 0.849, 0.0045, 0.8705], ["O", 0.5753, 0.7705, 0.9193], ["O", 0.0783, 0.7121, 0.7131], ["O", 0.921, 0.3302, 0.8192], ["O", 0.495, 0.7665, 0.6667], ["O", 0.4835, 0.9925, 0.6254], ["O", 0.986, 0.4742, 0.9601], ["O", 0.3563, 0.5496, 0.8646], ["O", 0.075, 0.8352, 0.6728], ["B", 0.3263, 0.8676, 0.9525], ["B", 0.4429, 0.082, 0.7463], ["B", 0.6709, 0.6168, 0.64], ["O", 0.3177, 0.7362, 0.8737], ["O", 0.0618, 0.0743, 0.626], ["O", 0.5714, 0.2531, 0.7019], ["O", 0.0993, 0.1316, 0.7193], ["O", 0.1464, 0.5328, 0.8167], ["O", 0.1092, 0.3111, 0.8013], ["O", 0.0628, 0.3734, 0.6664], ["B", 0.0278, 0.7626, 0.8447], ["O", 0.5837, 0.1355, 0.7412], ["B", 0.4399, 0.979, 0.652], ["O", 0.1945, 0.3085, 0.8667], ["B", 0.3241, 0.6713, 0.9313], ["O", 0.8163, 0.1973, 0.9626], ["B", 0.3715, 0.4242, 0.7231], ["B", 0.5537, 0.8892, 0.6824], ["O", 0.7552, 0.9509, 0.7483], ["O", 0.7851, 0.0018, 0.7955], ["B", 0.818, 0.3339, 0.8338], ["O", 0.6063, 0.8287, 0.6232], ["O", 0.3544, 0.678, 0.6254], ["O", 0.9373, 0.9787, 0.9652], ["O", 0.0235, 0.3043, 0.9259], ["B", 0.9632, 0.2821, 0.6846], ["O", 0.8426, 0.0272, 0.8426], ["O", 0.3707, 0.733, 0.812], ["O", 0.4301, 0.382, 0.874], ["O", 0.5238, 0.4873, 0.9606], ["O", 0.3008, 0.2888, 0.786], ["B", 0.6951, 0.3718, 0.7932], ["O", 0.0801, 0.9245, 0.9325]]}, "definitions": "The barrier for holes is the channel's valence edge less the insulator's, and that for electrons is the insulator's conduction edge less the channel's. By our own rule, the glass's valence edge passes over one filled level for every 20 anions, which in oxides usually puts it 0.2 to 0.7 eV under the highest, and with nitrogen can put it further. Its conduction edge passes over up to as many empty levels that are spread over fewer than ten atoms.", "run_times": ["r²SCAN and HSE06 on the channel's crystal (4 atoms): 11 s on 16 vCPUs (Intel Xeon).", "melt, quench and vibrations of the glass with PET-MAD, 6 runs (130 atoms): 2,673 to 3,858 s each on 4 vCPUs (AMD EPYC).", "r²SCAN relaxation of the glass in the DFT code, 6 runs (130 atoms): 301 to 851 s each on 16 vCPUs (AMD EPYC).", "levels of the glass in the DFT code, once with HSE06 and twice with dielectric-dependent PBE0, 6 runs (130 atoms): 257 to 444 s each on 16 vCPUs (AMD EPYC).", "melt and quench of the insulator on the channel with PET-MAD, 10 runs (312 atoms): 668 to 2,491 s each on 16 vCPUs (AMD EPYC, Intel Xeon).", "r²SCAN relaxation of the stack in the DFT code, 10 runs (402 atoms): 448 to 689 s each on 16 vCPUs (AMD EPYC, Intel Xeon)."]}